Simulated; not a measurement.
{"formula": "Y2FeIr3P4", "space_group": "P-4m2", "property": "relaxed structure and formation energy", "method": {"name": "r²SCAN", "program": "dft", "known_error": "On magnetic metals in our tests, it missed measured formation enthalpies by 0.08 eV per atom and volumes by 2% on average. Its competing phases and elements may have used any of our builds. Put on one zero, their energies agreed within 0.13 meV per atom in nine of ten, but about one magnetic run in fifty ended in another state."}, "notes": ["A learned potential took the relaxation's first steps, and DFT finished it. No distortion of lower symmetry was looked for, except any that an order of spins or orbitals brings, so the crystal may be unstable against one.", "The values with spin–orbit coupling rest on a further run, with no atom moved and the spins started along c. All the others leave it out.", "The hull is built from a list of measured and predicted phases of these elements, in the same method. Most of those were relaxed by a learned potential and then loosely by DFT, which in a few left the potential's cell as it was.", "In our tests the cohesive energies of 22 transition metals missed by 0.4 eV per atom on average, and a compound carries its elements' errors in proportion.", "The states at the Fermi level are averaged over about 0.1 eV.", "A label such as Ir1 counts that element's sites, in the structure's order.", "Our list of phases has no other structure of this formula, so none was compared.", "r²SCAN puts the magnetic metals Cr, Fe and Co too low in energy beside many of their compounds, so one that has been made can seem unstable, most of all where that element is among its competing phases. In our tests, the formation energies of CoSb, Co₂P, Zr₂Co, HfCo₂, FeGe, FeSi and Cr₃Si lay about 0.1 to 0.2 eV per atom above measured ones, but those of Pt's alloys with Cr or Fe (CrPt₃, FePt, FePt₃ and Fe₃Pt) lay about as far below.", "r²SCAN can give a metal moments that are too large, or that the real one lacks, and can choose the wrong order."], "structure": {"cell": {"a": 4.145, "c": 9.298}, "sites": [["Y", "2g", 0, 0.5, 0.259], ["Fe", "1a", 0, 0, 0], ["Ir", "1b", 0.5, 0.5, 0], ["Ir", "2g", 0, 0.5, 0.6147], ["P", "1c", 0.5, 0.5, 0.5], ["P", "1d", 0, 0, 0.5], ["P", "2g", 0, 0.5, 0.8706]], "relaxed_in": "r²SCAN", "before_relaxation": {"source": "a calculated one from the Alexandria database", "space_group": "P-4m2", "cell": {"a": 4.105, "c": 9.456}, "sites": [["Y", "2g", 0, 0.5, 0.2545], ["Fe", "1a", 0, 0, 0], ["Ir", "1b", 0.5, 0.5, 0], ["Ir", "2g", 0, 0.5, 0.6187], ["P", "1c", 0.5, 0.5, 0.5], ["P", "1d", 0, 0, 0.5], ["P", "2g", 0, 0.5, 0.8696]]}}, "values": {"formation_energy_eV_per_atom": -1.022, "energy_above_hull_meV_per_atom": 83, "cohesive_energy_eV_per_atom": 5.8, "band_gap_eV": 0.0, "states_at_fermi_level_per_eV_per_atom": 0.47, "unenhanced_sommerfeld_coefficient_mJ_per_K2_per_mol_of_atoms": 1.11, "density_g_per_cm3": 9.71, "volume_Å3_per_atom": 15.97, "magnetic_order": "antiferromagnetic", "kind_of_order_is_decided_in_this_method": true, "net_moment_μB_per_formula_unit": 0.0, "formation_energy_with_spin_orbit_eV_per_atom": -1.014, "band_gap_with_spin_orbit_eV": 0.0, "states_at_fermi_level_with_spin_orbit_per_eV_per_atom": 0.47, "dimensions_of_bonding": 3, "is_polar": false, "nearest_neighbours_Å": {"Ir–P": 2.33, "Fe–P": 2.4, "Y–P": 3.05}, "neighbours": {"Y": "8 P (4 at 3.05 and 4 at 3.17 Å), 7 Ir (4 at 3.16, 2 at 3.18 and 1 at 3.31 Å) and 2 Fe at 3.18 Å [1 more P at 3.61 Å]", "Fe": "4 P at 2.40 Å, 4 Ir at 2.93 Å and 4 Y at 3.18 Å [FeP₄ tetrahedron, angles 105 to 120°]", "Ir1": "4 P at 2.40 Å, 4 Fe at 2.93 Å and 4 Y at 3.18 Å [IrP₄ tetrahedron, angles 105 to 120°]", "Ir2": "5 P (4 at 2.33 and 1 at 2.38 Å) and 5 Y (4 at 3.16 and 1 at 3.31 Å) [distorted IrP₅ square pyramid]", "P1 and P2": "4 Ir at 2.33 Å and 4 Y at 3.05 Å", "P3": "3 Ir (1 at 2.38 and 2 at 2.40 Å), 2 Fe at 2.40 Å and 4 Y at 3.17 Å"}, "shortest_distances_of_other_pairs_Å": {"Ir–Ir": 3.62}, "lowest_mixture_of_other_formulas": [{"formula": "Y4Ir8P7", "space_group": "P2_1/m", "share_of_atoms": 0.487, "formation_energy_eV_per_atom": -1.161, "structure_is_by_analogy": true}, {"formula": "YP", "space_group": "Fm-3m", "share_of_atoms": 0.195, "formation_energy_eV_per_atom": -1.872, "structure_is_from": "the Materials Project"}, {"formula": "IrP2", "space_group": "P2_1/c", "share_of_atoms": 0.185, "formation_energy_eV_per_atom": -0.829, "structure_is_from": "the Materials Project"}, {"formula": "Fe3Ir", "space_group": "P4/mmm", "share_of_atoms": 0.133, "formation_energy_eV_per_atom": -0.164, "structure_is_by_analogy": true}], "energy_above_that_mixture_meV_per_atom": 83}, "notes_on_the_results": {"notes": ["Through its 8 P, Y shares faces with 4 Y and 5 Ir, edges with 4 Y, 2 Fe and 2 Ir, and corners with 4 Y, 4 Fe and 8 Ir. Through its 4 P, Fe shares edges with 4 Y and 4 Ir, and corners with 8 Y, 4 Fe (Fe–P–Fe 120°) and 4 Ir. Through its 4 P, Ir1 shares edges with 4 Y and 4 Fe, and corners with 8 Y and 8 Ir (Ir–P–Ir 120°). Through its 5 P, Ir2 shares faces with 5 Y, edges with 4 Ir, and corners with 4 Y, 2 Fe and 6 Ir (Ir–P–Ir 120 to 126°).", "The formation energy is relative to hcp Y (ferromagnetic in r²SCAN, unlike the real metal; the moments lower that metal by about 40 meV per Y atom), ferromagnetic bcc Fe, fcc Ir and black P (measured enthalpies usually start from red P or else from white P, which lies higher)."]}, "run_times": {"relaxation_and_ground_state": ["The learned potential PET-OMat, first guess at the structure, which DFT may not use (10 atoms): 8 s on 4 vCPUs (AMD EPYC).", "r²SCAN single point, 13 runs: from 13 s (10 atoms, 196 k-points, light settings) to 43 s (20 atoms, 98 k-points, spin-polarised, light settings) on 4 vCPUs (AMD EPYC), summing to 5.9 min.", "r²SCAN single point, 7 runs (spin-polarised): from 12 s (20 atoms, 98 k-points, light settings) to 28 s (20 atoms, 288 k-points) on 16 vCPUs, summing to 2.3 min.", "r²SCAN relaxation, 4 runs (spin-polarised): from 19 s (10 atoms, 256 k-points, 6 steps) to 49 s (20 atoms, 288 k-points, 5 steps) on 16 vCPUs (AMD EPYC), summing to 2.0 min.", "r²SCAN single point with band energies (20 atoms, 288 k-points, bands at 87 k-points, spin-polarised): 48 s on 16 vCPUs (AMD EPYC).", "r²SCAN single point with density of states (20 atoms, 75 k-points, 600-point k-mesh for the density of states, spin-polarised): 34 s on 16 vCPUs (AMD EPYC).", "r²SCAN+SOC single point with density of states (20 atoms, 75 k-points, 600-point k-mesh for the density of states): 73 s on 16 vCPUs (AMD EPYC).", "Together these used 2.2 vCPU-hours."]}}